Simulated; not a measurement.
{"formula": "KMnCl3", "space_group": "P4/mbm", "property": "magnetocrystalline anisotropy and orbital moments", "method": {"name": "r²SCAN with spin–orbit coupling, in the projected form, by second variation, without the spins' canting", "program": "dft", "known_error": "On insulators with first-row d³ or high-spin d⁵ ions in our tests, it missed the measured anisotropy by up to 0.35 meV per magnetic atom. On eight of those in the DFT code, second variation missed by up to 0.13 meV, which was half of that crystal's measured value, and gave the wrong sign for one with a tiny anisotropy. r²SCAN has no unique form for spins that can tilt. On 60 random magnets with small cells, in the DFT code but with older PAW data and coarser k-meshes, the spin–orbit part in its multicollinear form, which we trust less, differed from the projected form's by a median of 21%, and had the other sign for 6."}, "notes": ["Spin–orbit coupling is added to the collinear state by second variation. In r²SCAN the spin moments within atomic spheres are Mn ±4.42 μB. This calculation leaves out the U, so its moments and gap differ from the ground state's. Without spin–orbit coupling, and on a rough k-mesh, the gap is about 3.7 eV.", "The anisotropy is for 0 K, and includes the dipolar energy. We haven't tested the orbital moments against measurements.", "The remaining notes are on the crystal's structure and ground state.", "In our tests on five chlorides and bromides, the gap in r²SCAN with a U was up to 1.5 eV too narrow.", "r²SCAN+U can choose the wrong magnetic order, or give one to a crystal that really has none."], "caution": "Some of these results are doubtful; see the notes after them.", "values": {"anisotropy_constant_MJ_per_m3": 0.0079, "anisotropy_energy_meV_per_magnetic_atom": 0.0061, "easy_axis": "c", "direction_is_clear_of_the_known_error": false, "orbital_moments_μB": {"spins along c": {"Mn": 0.005}, "spins along a": {"Mn": 0.005}}}, "structure": {"cell": {"a": 6.979, "c": 5.142}, "sites": [["K", "2c", 0, 0.5, 0.5], ["Mn", "2a", 0, 0, 0], ["Cl", "2b", 0, 0, 0.5], ["Cl", "4g", 0.1939, 0.6939, 0]], "relaxed_in": "r²SCAN+U (U = 1.7 eV on Mn)", "starting_structure": "a calculated one from the Materials Cloud three-dimensional crystals database, as copied in the data set Massive Atomic Diversity"}, "ground_state": {"method": "r²SCAN+U", "program": "dft", "energy_above_hull_meV_per_atom": 10, "magnetic_order": "antiferromagnetic"}, "notes_on_the_results": {"notes": ["In the calculated order, spins are opposed in all of the Mn–Mn pairs at 4.93 Å and in all at 5.14 Å. The real crystal's pattern can be another.", "The easy axis comes out as c. Spins at right angles to it, along a, cost 0.0061 meV per magnetic atom more, so K = 0.0079 MJ/m³. K is less than semilocal functionals usually miss by in an insulator, so which direction is easier isn't settled.", "In meV per magnetic atom, the energy along a less that along c is made of +0.0031 from spin–orbit coupling in second variation and +0.0030 from the dipolar fields between the atoms (without a sample's shape). Half the change in each element's spin–orbit energy is K +0.0000, Mn +0.0003, Cl +0.0026. That splits what two elements cause together equally between them, and would add up to the first part if second order were exact.", "Orbital moments are means over a site's atoms, projected on orthogonalised (Löwdin) atomic orbitals, in second variation, and positive where parallel to the atom's spin.", "The dipolar part is summed over the spin density of the run without spin–orbit coupling. It leaves out each atom's field on itself, taking an atom to be all the points that lie nearest to it. With touching spheres as the atoms, it would be +0.0037 meV per magnetic atom, in place of +0.0030.", "In its projected form, r²SCAN sees the spin density only along the direction that is being tested, so a tilt of the spins away from that direction has no exchange field. Symmetry lets the spins cant when they lie along some of these directions. The projected form leaves out the energy of that canting, which can exceed the whole anisotropy, and reverse its sign. Second variation in the multicollinear form, which includes canting but can also give an ion a false anisotropy, above all one of spin ½, would make the whole energy along a less that along c +0.0035 meV per magnetic atom, in place of +0.0061.", "The finest k-mesh has 256 points, with a smearing of 0.05 eV. The directions are compared by their free energies at that smearing. The PAW data and the cutoff, of 528 eV, are the defaults of the DFT code.", "The remaining notes are on the crystal's structure and ground state.", "The crystal lies 10 meV per atom above another structure of this formula, one from the Materials Project in space group Pnma."]}, "run_times": {"this_property": ["r²SCAN single point (20 atoms, 32 k-points, spin-polarised): 10 s on 8 vCPUs (Intel Xeon).", "NumPy and SciPy, dipolar sum over the spin density: 10 s on 8 vCPUs (Intel Xeon).", "r²SCAN single point with force-theorem magnetic anisotropy, continued from the converged state, 3 runs (20 atoms, 32 k-points, spin-polarised): from 40 s to 2.2 min (256-point k-mesh for the non-self-consistent bands) on 8 vCPUs (Intel Xeon), summing to 4.5 min.", "Together these used 39 vCPU-minutes."]}}